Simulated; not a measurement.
{"formula": "K6AuCl5", "space_group": "C2/m", "property": "spin–orbit splittings at the band edges", "method": {"name": "r²SCAN with spin–orbit coupling", "program": "dft", "known_error": "In our tests on 11 semiconductors with no atom heavier than tellurium, r²SCAN's split-off energies were typically 5% under the measured ones (in Carrier and Wei, arXiv:cond-mat/0403409), while its gaps are usually too narrow, and its spin splittings have had only one test against measurement (Sakano et al., arXiv:1205.3005)."}, "notes": ["The bands, and so the gap, were made self-consistent with spin–orbit coupling, with no atom moved.", "The crystal has an inversion, which with time reversal keeps every level twofold, so no band's spins are split.", "Coordinates of k are in the reciprocal axes of the conventional cell.", "The remaining notes are on the crystal's structure and ground state.", "In our tests on compounds of Rh, Ir, Pd, Pt or Au with oxygen or a halogen, the gap in r²SCAN+rVV10 was typically 30 to 50% narrower than HSE06's, which may itself be too wide.", "With spin–orbit coupling a gap in r²SCAN+rVV10 is usually too narrow, so it needn't be nearer the real one than the gap without."], "values": {"r²SCAN_gap_without_the_coupling_eV": 4.52, "r²SCAN_gap_with_the_coupling_eV": 4.35, "valence_top_at": "near k = (0.54, 0, 0.19)", "conduction_bottom_at": "zone-boundary point k = (0, 0, 0.5)", "valence_spin_splitting_meV": 0, "valence_spin_splitting_coefficient_α_eV_Å": 0, "conduction_spin_splitting_meV": 0, "conduction_spin_splitting_coefficient_α_eV_Å": 0}, "structure": {"cell": {"a": 7.711, "b": 13.349, "c": 7.708, "beta": 109.51}, "sites": [["K", "4i", 0.2579, 0, 0.7447], ["K", "8j", 0.2434, 0.3284, 0.7453], ["Au", "2a", 0, 0, 0], ["Cl", "2d", 0, 0.5, 0.5], ["Cl", "4g", 0, 0.3331, 0], ["Cl", "4h", 0, 0.1643, 0.5]], "relaxed_in": "r²SCAN+rVV10", "starting_structure": "a calculated one from the Alexandria database"}, "ground_state": {"method": "r²SCAN+rVV10", "program": "dft", "energy_above_hull_meV_per_atom": 30, "magnetic_order": "none"}, "notes_on_the_results": {"notes": ["Without the coupling, the conduction edge at the zone-boundary point k = (0, 0, 0.5) has three levels within 566 meV. With it, the second pair of levels there lies 534 meV higher than the first, and the third 840 meV higher. The closest fit to one threefold level has a split-off energy of 526 meV. That doesn't count as a value, since levels so far apart may be unrelated, and fit by chance.", "Without the coupling, the valence edge isn't a threefold level that lies clear of the other bands, so it gets no split-off energy."]}, "run_times": {"this_property": ["r²SCAN single point, 2 runs (12 atoms): 12 s (3×3×3 k-mesh) and 28 s (96 k-points) on 4 vCPUs (Intel Xeon).", "r²SCAN single point with band energies, 2 runs (12 atoms, 3×3×3 k-mesh): 9 s (bands at 81 k-points) and 10 s (bands at 50 k-points) on 16 vCPUs (Intel Xeon).", "r²SCAN+SOC single point with band energies (12 atoms, 3×3×3 k-mesh, with a search for the band edges over many further k-points): 21 s on 16 vCPUs (Intel Xeon).", "Together these used 13 vCPU-minutes."]}}